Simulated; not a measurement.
{"step": "Ru(C2H5)F4* + H* → RuF4* + C2H6*", "face": "RuAl(100)", "about": "Part of a network of reactions for the thermal atomic layer deposition of RuAl on itself. The slab was cut from the crystal at rev-vdW-DF2's lattice (a = 2.993 Å), and is 8.8 Å thick, with its lowest 57% of atoms held and Al outermost. In rev-vdW-DF2 it had the lowest surface energy of 8 endings of 5 low-index faces that aren't polar, each in its smallest cell, at chemical potentials midway between those of the film's equilibria with its two neighbouring solids. In rev-vdW-DF2's tests of this slab with Cl, CO and an adatom, a finer k-mesh than the energies' moved an energy of adsorption by up to 0.02 eV (0.9%), a wider cell (where the site was the same) by 0.02 eV (0.9%), and more held layers by 0.02 eV (1.2%), where the percentages are of those energies' mean size.", "method": "Plane-wave PAW DFT in our DFT code. rev-vdW-DF2 made the structures and vibrations, from starts that learned potentials proposed, and r²SCAN+rVV10, optB88-vdW and RPBE are single points on those structures. optB88-vdW is close kin to rev-vdW-DF2, so their agreement shows little, and RPBE has no dispersion, so it binds large fragments too weakly. A star marks what is adsorbed. Each fragment is alone in its cell on a clean face, where a film that grows is crowded and rough. Energies are electronic, with no zero-point energy unless they say so. The slab is Al48Ru36, with its lowest 48 atoms held, in a cell of 1.07 nm² by 27.5 Å, with a dipole correction. Its k-mesh is 2×2 shifted for structures and 3×3 for energies, which are extrapolated from a Gaussian smearing of 0.2 eV. Each energy had a search for lower electronic states. rev-vdW-DF2's also tested for a magnet, and the other methods have spin only where it found one. Wavenumbers are with the slab held still, so by the reduced mass the stretch of a bond to one of its atoms is too low, by up to about half where that atom is much the lighter. Reactants and products are each at their lowest found, and apart, from runs that aren't among those timed here. Atoms count as bonded within 1.22 times the sum of their covalent radii plus 0.1 Å, and hollows of different stacking aren't told apart.", "search": "The learned potential PET-MAD began 36 scans and 80 guesses with the bonds half made, and refined the lowest, which it also tried at 24 other places. Another learned potential climbed from 32 copies of the lowest tops. DFT tried 3 of the lowest paths, and a lower one may exist. Moves between sites and conformers are taken to be faster than the step. One calculator jumped between all these structures, which is the likely cause of any warning on its trajectory's energy.", "known_errors": ["Against 15 barriers of small molecules on Ru, Rh, Ir and NiAl, derived from measurements (three are those of functionals that match molecular beams, one of them RPBE), the mean absolute error was 0.41 eV (46% of the mean size) in rev-vdW-DF2, 0.50 (55%) in r²SCAN+rVV10, 0.35 (39%) in optB88-vdW and 0.16 (18%) in RPBE. On average rev-vdW-DF2 put the 7 from the gas 0.56 eV (77%) too low, the 5 splittings on the surface 0.29 eV (31%) too low and the 3 recombinations 0.28 eV (22%) too high. In rev-vdW-DF2, 29 differences between them of over 0.2 eV (0.87 on average) were 58% off, and 86% had the right sign. So rev-vdW-DF2 missed our pass mark (0.2 eV and 25%, with differences under 50% off and 85% right in sign). RPBE met it. Trends between faces are barely tested. No measured case had a halogen, a precursor or a large ligand, or was on Mo or a silicide.", "In all 26 whole reactions that were checked against tabulated enthalpies (of metal halides, carbonyls and RuO₄), all four methods put the way from the gaseous precursor to the film too far uphill, by a mean 1.6 to 1.9 eV a molecule (47% to 57% of the mean size). Their spread doesn't show this error, and how it's shared among the steps is unknown.", "A random 162 steps were searched again on PET-MAD alone, about three times as hard and from another seed. In rev-vdW-DF2 its top was over 0.1 eV lower (about 14% of a typical barrier) in 24, and that much higher in 11. Only 10 of the lower ones were converged saddles that lead to the products, and those were at most 0.5 eV lower.", "As a test of the program alone, VASP made r²SCAN+rVV10 single points on the same structures for 1099 steps of smaller fragments without spin. Its barriers differed from our DFT code's by a mean 0.004 eV (0.6% of their mean size), and by at most 0.03."], "outcome": "The top is a saddle that was converged on DFT's forces, with a negative curvature along its mode. DFT relaxations from its two sides gave the structures before and after it. Those could stop at 0.05 eV/Å, so either may be a shelf and no true minimum. It's the highest point of a path of several stages, not all of which DFT followed.", "top_above_the_reactants_eV": {"rev-vdW-DF2": 1.27, "r²SCAN+rVV10": 1.18, "optB88-vdW": 1.42, "RPBE": 1.39, "range": "0.24 eV, 18% of their mean size (0.24 eV without RPBE)"}, "reaction_energy_eV": {"rev-vdW-DF2": -0.27, "r²SCAN+rVV10": -0.41, "optB88-vdW": -0.2, "RPBE": -0.38, "range": "0.21 eV, 67% of their mean size (0.21 eV without RPBE)", "signs": "agree"}, "rates": {"about": "By transition-state theory, at kT/h over the highest in free energy of the top and the two sides, with no tunnelling, diffusion or count of equivalent paths. Where two fragments meet, a constant is per site, and is to be multiplied by both coverages. The adsorbate's atoms vibrate harmonically on a rigid slab, with imaginary modes and those under 50 cm⁻¹ raised to that, which understates the entropy of what is loosely bound.", "°C": [200, 300, 400], "forward": {"rev-vdW-DF2_zero_point_change_to_the_top_eV": 0.04, "rev-vdW-DF2_prefactor_over_the_top_at_300_°C_per_s": "5.0e+12", "log10_rate_constant_per_s": {"rev-vdW-DF2": [-1.3, 1.2, 2.9], "r²SCAN+rVV10": [-0.3, 2.0, 3.6], "optB88-vdW": [-2.8, -0.1, 1.8], "RPBE": [-2.6, 0.1, 2.0], "range": [2.5, 2.1, 1.8], "range_without_RPBE": [2.5, 2.1, 1.8]}}, "backward": {"rev-vdW-DF2_zero_point_change_to_the_top_eV": -0.07, "rev-vdW-DF2_prefactor_over_the_top_at_300_°C_per_s": "4.8e+10", "log10_rate_constant_per_s": {"rev-vdW-DF2": [-4.9, -2.2, -0.3], "r²SCAN+rVV10": [-5.5, -2.7, -0.7], "optB88-vdW": [-5.8, -3.0, -1.0], "RPBE": [-7.4, -4.3, -2.1], "range": [2.5, 2.1, 1.8], "range_without_RPBE": [0.9, 0.8, 0.7]}}}, "in_rev-vdW-DF2": {"apart": {"Ru(C2H5)F4*": "Ru to 4 Al; F to 1 Al (×4)", "H*": "H to 1 Al", "RuF4*": "Ru to 4 Al and 1 Ru; F to 1 Al (×4)", "C2H6*": "no bond to the slab"}, "along_the_path": {"before": {"eV_against_the_top_on_the_structures_mesh": -0.07, "parting_Ru1–C2_Å": 2.15, "forming_C2–H13_Å": 1.95, "bonded": "Ru to 4 Al; F to 1 Al (×3); H to 1 Al"}, "top": {"eV_against_the_top_on_the_structures_mesh": 0.0, "parting_Ru1–C2_Å": 2.25, "forming_C2–H13_Å": 1.53, "bonded": "Ru to 4 Al; F to 1 Al (×3); H to 1 Al"}, "after": {"eV_against_the_top_on_the_structures_mesh": -0.1, "parting_Ru1–C2_Å": 2.48, "forming_C2–H13_Å": 1.21, "bonded": "Ru to 4 Al; F to 1 Al (×3)"}}, "at_the_top": {"bonds_to_the_slab_Å": {"Ru1–Al(s)": [2.67, 2.81, 2.83, 3.07], "F9–Al(s)": [1.75], "F11–Al(s)": [1.79], "F12–Al(s)": [1.79], "H13–Al(s)": [1.88]}, "own_bonds_Å": {"Ru1–C2": 2.25, "C2–C5": 1.51, "Ru1–F9": 2.18, "Ru1–F10": 1.97, "Ru1–F11": 2.12, "Ru1–F12": 2.12, "Ru1–H13": 1.62}, "bader_charge_e": -2.49, "bader_charges_e": {"Ru1": 0.8, "C2": -0.08, "C5": 0.04, "F9": -0.84, "F10": -0.62, "F11": -0.82, "F12": -0.82}, "work_function_eV": {"clean": 3.36, "with_it": 4.82}, "largest_move_of_a_slab_atom_Å": 0.18, "wavenumbers_cm-1": "425i 47 62 78 86 107 131 151 168 180 203 227 275 294 325 365 372 442 445 476 509 517 713 808 951 993 1039 1183 1210 1352 1402 1420 1443 2022 2916 2924 2973 3034 3046", "structure_Å": "Ru1 0.00 0.00 2.00; C2 -0.72 1.72 3.25; H3 -1.40 2.45 2.76; H4 -1.32 1.02 3.84; C5 0.38 2.38 4.04; H6 1.02 1.62 4.50; H7 1.00 3.05 3.42; H8 -0.06 2.99 4.85; F9 0.44 -2.13 1.84; F10 0.17 -0.59 3.87; F11 2.10 0.25 1.96; F12 -2.05 -0.55 1.97; H13 -0.03 1.61 1.89; Al(s) -0.36 1.78 0.05; Al(s) 2.15 0.17 0.17; Al(s) -2.03 -0.66 0.18; Al(s) 0.48 -2.37 0.12"}}, "run_times": ["a search for a fragment's poses with the learned potential PET-MAD (96 atoms): 695 s on 16 vCPUs (AMD EPYC).", "a search for a step's saddles with the learned potential PET-MAD (97 atoms): 4,672 s on 16 vCPUs (Intel Xeon).", "rev-vdW-DF2 search for a saddle and its ends in our DFT code, with the learned potential PET-MAD choosing the steps (97 atoms): 6,845 s on 16 vCPUs (Intel Xeon).", "rev-vdW-DF2 relaxation of a slab in our DFT code (84 atoms): 28 s on 16 vCPUs (AMD EPYC).", "rev-vdW-DF2 single point on a slab in our DFT code, with a search for lower electronic states, 3 runs (84 to 97 atoms): 16 to 1,243 s each on 16 vCPUs (AMD EPYC, Intel Xeon).", "r²SCAN+rVV10 single point on a slab in our DFT code, with a search for lower electronic states, 2 runs (84 to 97 atoms): 105 to 166 s each on 16 vCPUs (AMD EPYC).", "optB88-vdW single point on a slab in our DFT code, with a search for lower electronic states, 2 runs (84 to 97 atoms): 30 to 158 s each on 16 vCPUs (AMD EPYC, Intel Xeon).", "RPBE single point on a slab in our DFT code, with a search for lower electronic states, 2 runs (84 to 97 atoms): 25 to 53 s each on 16 vCPUs (AMD EPYC, Intel Xeon).", "searches for saddles and their ends with a learned potential, and not DFT (97 atoms): 29 s on one shared H100.", "rev-vdW-DF2 force constants of an adsorbate by finite differences in our DFT code, 3 runs (97 atoms): 319 to 1,086 s each on 16 vCPUs (AMD EPYC, Intel Xeon)."]}